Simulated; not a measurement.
{"formula": "Bi3SbTe6", "space_group": "P2_1/m", "property": "electric field gradients and quadrupole couplings", "method": {"name": "r²SCAN+rVV10", "program": "dft", "known_error": "In our tests on 74 crystals, 83 quadrupole couplings of various elements lay typically 10% from the measured ones, and within 25% four times in five, though small ones can be far off."}, "notes": ["The gradients are for atoms at rest. Vzz is the tensor's principal value of largest size. A coupling is the size of eQVzz/h, for the isotope's tabulated quadrupole moment Q (Stone, IAEA, INDC(NDS)-0833, 2021, and for Bi arXiv:2503.19488). A site's number counts its element's sites in the structure's order. The gradients are calculated with harder PAW data than usual, which can change the gradients at elements other than Bi by about a tenth.", "Spin–orbit coupling is left out, which can move the gradients at and beside Bi, Sb and Te. In our tests it moved some heavy elements' by next to nothing, and Bi's in Bi₂Se₃ by over half.", "The remaining notes are on the crystal's structure and ground state.", "The ground state's band edges weren't searched for again with spin–orbit coupling, so its gap with that may be too wide. The ground state's two gaps alone don't show whether spin–orbit coupling has inverted the bands.", "Without spin–orbit coupling, the gap in r²SCAN+rVV10 of a compound of Pb, Bi or Po can be far wider than the real one, as it is in PbTe and Bi₂Te₃.", "With spin–orbit coupling a gap in r²SCAN+rVV10 is usually too narrow, unless the bands are inverted, so it needn't be nearer the real one than the gap without."], "caution": "Some of these results are doubtful; see the notes after them.", "structure": {"cell": {"a": 13.019, "b": 4.34, "c": 13.323, "beta": 109.01}, "sites": [["Bi", "2e", 0.0502, 0.25, 0.3321], ["Bi", "2e", 0.424, 0.25, 0.8574], ["Bi", "2e", 0.6513, 0.25, 0.5651], ["Sb", "2e", 0.816, 0.25, 0.0295], ["Te", "2e", 0.0264, 0.25, 0.8834], ["Te", "2e", 0.2411, 0.25, 0.2613], ["Te", "2e", 0.388, 0.25, 0.0692], ["Te", "2e", 0.4337, 0.25, 0.6124], ["Te", "2e", 0.7548, 0.25, 0.2152], ["Te", "2e", 0.8688, 0.25, 0.5078]], "relaxed_in": "r²SCAN+rVV10", "starting_structure": "a calculated one from the Alexandria database"}, "values": {"sites": {"Bi1": {"Vzz_1e21_V_per_m2": -20.2, "asymmetry": 0.13, "Vzz_axis": "at 30° to its shortest bond (to Te)", "isotope": "209Bi", "quadrupole_coupling_size_MHz": 206, "highest_NQR_line_MHz": 34.3}, "Bi2": {"Vzz_1e21_V_per_m2": -7.05, "asymmetry": 0.95, "Vzz_axis": "towards a neighbouring Te", "isotope": "209Bi", "quadrupole_coupling_size_MHz": 71.9, "highest_NQR_line_MHz": 11.1}, "Bi3": {"Vzz_1e21_V_per_m2": 5.28, "asymmetry": 0.71, "Vzz_axis": "along c", "isotope": "209Bi", "quadrupole_coupling_size_MHz": 53.9, "highest_NQR_line_MHz": 8.6}, "Sb": {"Vzz_1e21_V_per_m2": -12.7, "asymmetry": 0.15, "isotope": "121Sb", "quadrupole_coupling_size_MHz": 167, "highest_NQR_line_MHz": 49.9}, "Te1": {"Vzz_1e21_V_per_m2": -44.5, "asymmetry": 0.25}, "Te2": {"Vzz_1e21_V_per_m2": 26.4, "asymmetry": 0.27}, "Te3": {"Vzz_1e21_V_per_m2": -9.76, "asymmetry": 0.78}, "Te4": {"Vzz_1e21_V_per_m2": 13.0, "asymmetry": 0.59}, "Te5": {"Vzz_1e21_V_per_m2": 28.3, "asymmetry": 0.13}, "Te6": {"Vzz_1e21_V_per_m2": -22.9, "asymmetry": 0.34}}}, "ground_state": {"method": "r²SCAN+rVV10", "program": "dft", "energy_above_hull_meV_per_atom": 43, "magnetic_order": "none"}, "notes_on_the_results": {"notes": ["By Löwdin's projections, Bi1's p orbital along the axis of Vzz holds 0.94 electrons, and the two across it 0.86 each on average; Bi2's p orbital along the axis of Vzz holds 0.87 electrons, and the two across it 0.86 each on average; Bi3's p orbital along the axis of Vzz holds 0.84 electrons, and the two across it 0.86 each on average. These counts move charge from anions to cations, so they compare only between sites with like neighbours, and to about 0.03 electron. In our tests an imbalance of under 0.2 electron followed the gradient poorly.", "Where the asymmetry is near 1, Vzz's sign and axis say little."]}, "run_times": {"this_property": ["r²SCAN+rVV10 single point with electric field gradients (20 atoms, 56 k-points, 800 eV cutoff): 63 s on 16 vCPUs (AMD EPYC).", "r²SCAN+rVV10 single point (20 atoms, 56 k-points): 23 s on 16 vCPUs (AMD EPYC).", "Together these used 23 vCPU-minutes."]}}